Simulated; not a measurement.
{"formula": "Na4Y3ScS8", "space_group": "R-3m", "property": "effective masses", "method": {"name": "r²SCAN without spin–orbit coupling or phonons, as the bare bands' conductivity masses, averaged over each edge's carriers at 300 K", "program": "The DFT code and BoltzTraP2 26.3.1", "known_error": "In our tests against HSE06 with spin–orbit coupling, r²SCAN's mean masses were 8% off for the electrons of 12 semiconductors and 13% off for the holes of nine, which were mostly too light."}, "notes": ["A carrier's mass is the harmonic mean over directions.", "The distance to the next band is the least at one k-point, among the states within 0.1 eV of the edge.", "Spin–orbit coupling splits a degenerate valence top, and can make the holes' density-of-states mass lighter.", "The calculated cell is nearly 4 copies of a smaller one. That folds the bands, so the next band can be the same one, brought from another wavevector.", "The remaining notes are on the crystal's structure and ground state.", "The gap in r²SCAN is typically 20 to 30% too narrow, by our tests."], "structure": {"cell": {"a": 7.849, "c": 19.829}, "sites": [["Na", "3a", 0, 0, 0], ["Na", "9e", 0.5, 0, 0], ["Y", "9d", 0.5, 0, 0.5], ["Sc", "3b", 0, 0, 0.5], ["S", "6c", 0, 0, 0.2434], ["S", "18h", 0.1611, 0.8389, 0.5746]], "relaxed_in": "r²SCAN", "starting_structure": "a calculated one from the Alexandria database"}, "values": {"electron_mass_mₑ": 0.8, "electron_masses_by_direction_mₑ": {"in the ab plane": 0.69, "along c": 1.2}, "electron_density_of_states_mass_mₑ": 0.82, "effective_density_of_conduction_states_at_300_K_per_cm3": 1.8e+19, "distance_to_the_next_conduction_band_eV": 0.05, "hole_mass_mₑ": 0.95, "hole_masses_by_direction_mₑ": {"in the ab plane": 0.69, "along c": 3.7}, "hole_density_of_states_mass_mₑ": 1.9, "effective_density_of_valence_states_at_300_K_per_cm3": 6.6e+19, "distance_to_the_next_valence_band_eV": 0.0}, "ground_state": {"method": "r²SCAN", "program": "dft", "energy_above_hull_meV_per_atom": 9, "magnetic_order": "none"}, "notes_on_the_results": {"notes": ["Two bands meet at the valence top, to within 5 meV."]}, "run_times": {"this_property": ["r²SCAN single point with band energies (16 atoms, 3×3×3 k-mesh, bands at 28 k-points): 8 s on 4 vCPUs (AMD EPYC).", "r²SCAN single point with band energies, 5 runs (16 atoms, 3×3×3 k-mesh): from 3 s (bands at 39 k-points) to 15 s (bands at 210 k-points) on 16 vCPUs, summing to 46 s.", "BoltzTraP2, band interpolation and Boltzmann transport (16 atoms, 6 bands, 407 irreducible k-points): 10 s on 4 vCPUs (AMD EPYC).", "Together these used 13 vCPU-minutes."]}}